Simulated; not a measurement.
{"formula": "Th", "space_group": "Fm-3m", "property": "plasma frequency and Fermi velocity", "method": {"name": "r²SCAN", "program": "The DFT code and BoltzTraP2 26.3.1", "known_error": "In our tests on 28 metals, its plasma frequencies missed the measured ones by 13% in the median and were mostly too high, most of all in the magnets Fe and FeSn, at 1.7 and 2.6 times the measured."}, "notes": ["BoltzTraP2 interpolated the bands from 195 irreducible k-points. The sums over the Fermi surface are at 300 K, without spin–orbit coupling. The plasma frequency is Drude's, unscreened. All electrons are taken to have one mean free path λ, which isn't calculated. Correlations that make electrons heavier are left out."], "values": {"plasma_frequency_eV": 7.15, "rms_fermi_velocity_1e5_m_per_s": 7.28, "resistivity_times_mean_free_path_1e-16_ohm_m2": 7.32}, "structure": {"cell": {"a": 5.04}, "sites": [["Th", "4a", 0, 0, 0]], "relaxed_in": "r²SCAN", "starting_structure": "a measured one from the Crystallography Open Database"}, "ground_state": {"method": "r²SCAN", "program": "dft", "energy_above_hull_meV_per_atom": 0, "magnetic_order": "none"}, "run_times": {"this_property": ["r²SCAN single point with band energies, 3 runs (1 atom, 11×11×11 k-mesh): from 3 s (bands at 84 k-points) to 5 s (bands at 320 k-points) on 4 vCPUs (AMD EPYC), summing to 11 s.", "BoltzTraP2, band interpolation and Boltzmann transport, 2 runs (1 atom, 2 bands): 8 s (84 irreducible k-points) and 8 s (195 irreducible k-points) on 4 vCPUs (Intel Xeon).", "Together these used 1.8 vCPU-minutes."]}}